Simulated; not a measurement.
{"formula": "La8MgGa2", "space_group": "Immm", "property": "relaxed structure and formation energy", "method": {"name": "r²SCAN", "program": "dft", "known_error": "On alloys and other crystals with few anions or none in our tests, it missed measured formation enthalpies by 0.05 eV per atom and volumes by 1.5% on average. Its competing phases and elements may have used any of our builds. Put on one zero, their energies agreed within 0.13 meV per atom in nine of ten, but about one magnetic run in fifty ended in another state."}, "notes": ["A learned potential took the relaxation's first steps, and DFT finished it. No distortion of lower symmetry was looked for, except any that an order of spins or orbitals brings, so the crystal may be unstable against one.", "The hull is built from a list of measured and predicted phases of these elements, in the same method. Most of those were relaxed by a learned potential and then loosely by DFT, which in a few left the potential's cell as it was.", "The states at the Fermi level are averaged over about 0.1 eV.", "A label such as La1 counts that element's sites, in the structure's order.", "The formation energy is relative to double hcp La, hcp Mg and α-Ga.", "Our list of phases has no other structure of this formula, so none was compared."], "values": {"formation_energy_eV_per_atom": -0.228, "energy_above_hull_meV_per_atom": 73, "cohesive_energy_eV_per_atom": 3.76, "band_gap_eV": 0.0, "states_at_fermi_level_per_eV_per_atom": 1.22, "unenhanced_sommerfeld_coefficient_mJ_per_K2_per_mol_of_atoms": 2.87, "density_g_per_cm3": 6.09, "volume_Å3_per_atom": 31.61, "magnetic_order": "none", "dimensions_of_bonding": 3, "is_polar": false, "nearest_neighbours_Å": {"La–La": 2.95, "La–Ga": 3.25, "La–Mg": 3.48}, "neighbours": {"La1": "7 La (1 at 2.95, 4 at 3.52 and 2 at 3.86 Å), 2 Ga at 3.36 Å and 2 Mg at 3.93 Å", "La2": "2 Ga at 3.38 Å, 8 La (2 at 3.48, 4 at 3.56 and 2 at 3.86 Å) and 2 Mg at 3.48 Å [cuboctahedron]", "La3": "3 Ga (2 at 3.25 and 1 at 3.38 Å), 8 La at 3.48 to 3.95 Å and 1 Mg at 3.50 Å", "Mg": "12 La (4 at 3.48, 4 at 3.50 and 4 at 3.93 Å) [cuboctahedron]", "Ga": "10 La (4 at 3.25, 2 at 3.36 and 4 at 3.38 Å)"}, "lowest_mixture_of_other_formulas": [{"formula": "La3Ga", "space_group": "P2_1/c", "share_of_atoms": 0.727, "formation_energy_eV_per_atom": -0.38, "structure_is_from": "our own calculations"}, {"formula": "La4Mg", "space_group": "I4/mmm", "share_of_atoms": 0.151, "formation_energy_eV_per_atom": -0.065, "structure_is_from": "the Materials Project"}, {"formula": "LaMg", "space_group": "Pm-3m", "share_of_atoms": 0.121, "formation_energy_eV_per_atom": -0.125, "structure_is_from": "the Materials Project"}], "energy_above_that_mixture_meV_per_atom": 73}, "structure": {"cell": {"a": 5.029, "b": 8.997, "c": 15.369}, "sites": [["La", "4g", 0, 0.336, 0], ["La", "4i", 0, 0, 0.1565], ["La", "8l", 0, 0.2195, 0.3426], ["Mg", "2b", 0, 0.5, 0.5], ["Ga", "4j", 0.5, 0, 0.3034]], "relaxed_in": "r²SCAN", "before_relaxation": {"source": "a calculated one from the Alexandria database", "space_group": "Immm", "cell": {"a": 5.094, "b": 9.067, "c": 15.053}, "sites": [["La", "4g", 0, 0.3345, 0], ["La", "4i", 0, 0, 0.1537], ["La", "8l", 0, 0.2167, 0.3414], ["Mg", "2b", 0, 0.5, 0.5], ["Ga", "4j", 0.5, 0, 0.3015]]}}, "notes_on_the_results": {"notes": ["No lower state came from starting with parallel or opposed spins."]}, "run_times": {"relaxation_and_ground_state": ["The learned potential PET-MAD, first guess at the structure, which DFT may not use (11 atoms): 10 s on 4 vCPUs (Intel Xeon).", "r²SCAN single point, 14 runs (11 atoms): from 8 s (96 k-points, light settings) to 80 s (96 k-points, spin-polarised, light settings) on 4 vCPUs, summing to 11 min.", "r²SCAN single point, 3 runs (spin-polarised, light settings): from 23 s (11 atoms, 96 k-points) to 59 s (22 atoms, 48 k-points) on 16 vCPUs, summing to 1.8 min.", "r²SCAN relaxation (11 atoms, 120 k-points, 6 steps): 14 s on 16 vCPUs (AMD EPYC).", "r²SCAN single point with band energies (11 atoms, 135 k-points, bands at 136 k-points): 21 s on 16 vCPUs (AMD EPYC).", "Together these used 81 vCPU-minutes."]}}